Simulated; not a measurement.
{"formula": "SrPdPtBi2", "space_group": "P2_1/m", "property": "relaxed structure and formation energy", "method": {"name": "r²SCAN+rVV10", "program": "dft"}, "notes": ["A learned potential took the relaxation's first steps, and DFT finished it. No distortion of lower symmetry was looked for, except any that an order of spins or orbitals brings, so the crystal may be unstable against one.", "The values with spin–orbit coupling rest on a further run, with no atom moved. All the others leave it out. In our tests on four compounds of Pb, formation energies lay 0.12 eV per atom below measured enthalpies on average without the coupling, and 0.03 below with it.", "The hull is built from a list of measured and predicted phases of these elements, in the same method. Most of those were relaxed by a learned potential and then loosely by DFT, which in a few left the potential's cell as it was.", "In our tests the cohesive energies of 22 transition metals missed by 0.4 eV per atom on average, and a compound carries its elements' errors in proportion.", "Without spin–orbit coupling, which lowers free atoms of Tl, Pb, Bi and Po, the cohesive energy is too high.", "The states at the Fermi level are averaged over about 0.1 eV.", "A label such as Bi1 counts that element's sites, in the structure's order."], "structure": {"cell": {"a": 5.03, "b": 4.746, "c": 10.549, "beta": 93.39}, "sites": [["Sr", "2e", 0.2345, 0.25, 0.2398], ["Pd", "2e", 0.2623, 0.25, 0.6284], ["Pt", "2e", 0.8287, 0.25, 0.9982], ["Bi", "2e", 0.3138, 0.25, 0.885], ["Bi", "2e", 0.751, 0.25, 0.5059]], "relaxed_in": "r²SCAN+rVV10", "before_relaxation": {"source": "a calculated one, made by putting other elements into a structure from the Materials Project or the Crystallography Open Database and relaxing it with the learned potential PET-OMat", "space_group": "P2_1/m", "cell": {"a": 5.178, "b": 4.828, "c": 10.584, "beta": 94.83}, "sites": [["Sr", "2e", 0.2277, 0.25, 0.2426], ["Pd", "2e", 0.2775, 0.25, 0.6295], ["Pt", "2e", 0.8345, 0.25, 0.9977], ["Bi", "2e", 0.3168, 0.25, 0.8917], ["Bi", "2e", 0.7548, 0.25, 0.5055]]}}, "values": {"formation_energy_eV_per_atom": -0.621, "energy_above_hull_meV_per_atom": 22, "cohesive_energy_eV_per_atom": 4.14, "band_gap_eV": 0.0, "states_at_fermi_level_per_eV_per_atom": 0.43, "unenhanced_sommerfeld_coefficient_mJ_per_K2_per_mol_of_atoms": 1.01, "density_g_per_cm3": 10.66, "volume_Å3_per_atom": 25.14, "magnetic_order": "none", "formation_energy_with_spin_orbit_eV_per_atom": -0.559, "band_gap_with_spin_orbit_eV": 0.0, "states_at_fermi_level_with_spin_orbit_per_eV_per_atom": 0.44, "dimensions_of_bonding": 3, "is_polar": false, "nearest_neighbours_Å": {"Pd–Bi": 2.7, "Pt–Bi": 2.78, "Sr–Pt": 3.17}, "neighbours": {"Sr": "3 Pt (1 at 3.17 and 2 at 3.46 Å), 9 Bi at 3.58 to 3.82 Å and 4 Pd (2 at 3.68 and 2 at 3.77 Å)", "Pd": "5 Bi at 2.70 to 2.84 Å and 4 Sr (2 at 3.68 and 2 at 3.77 Å)", "Pt": "4 Bi (1 at 2.78 and 3 at 2.79 Å), 2 Pt at 2.93 Å and 3 Sr (1 at 3.17 and 2 at 3.46 Å)", "Bi1": "1 Pd at 2.70 Å, 4 Pt (1 at 2.78 and 3 at 2.79 Å), 5 Sr (2 at 3.59, 1 at 3.79 and 2 at 3.81 Å) and 2 Bi at 3.81 Å", "Bi2": "4 Pd (2 at 2.76, 1 at 2.81 and 1 at 2.84 Å), 4 Bi at 3.46 Å and 4 Sr (2 at 3.58, 1 at 3.71 and 1 at 3.82 Å)"}, "lowest_mixture_of_other_formulas": [{"formula": "SrPtBi", "space_group": "Pnma", "share_of_atoms": 0.6, "formation_energy_eV_per_atom": -0.868, "structure_is_from": "Alexandria"}, {"formula": "PdBi", "space_group": "P6_3/mmc", "share_of_atoms": 0.4, "formation_energy_eV_per_atom": -0.306, "structure_is_from": "the Materials Project"}], "energy_above_that_mixture_meV_per_atom": 22}, "notes_on_the_results": {"notes": ["The formation energy is relative to fcc Sr (ferromagnetic in r²SCAN+rVV10, unlike the real metal; the moments lower that metal by about 8 meV per Sr atom), fcc Pd (ferromagnetic in r²SCAN+rVV10, unlike the real metal; the moments lower that metal by about 10 meV per Pd atom), fcc Pt and rhombohedral Bi.", "Another structure of this formula, one from OQMD in space group P2_1/m too but with its atoms arranged differently, lies 14 meV per atom below the crystal. That structure has a formation energy of −0.635 eV per atom and 25.2 Å³ per atom, and is listed with 10 atoms in its primitive cell. On its own mesh of k-points, that structure's gap is zero in r²SCAN+rVV10.", "No lower state came from starting with parallel or opposed spins."], "on_the_method": {"known_error": "On compounds with a large volume per atom in our tests, it missed measured formation enthalpies by 0.06 eV per atom and volumes by 1.7% on average. Its competing phases and elements may have used any of our builds. Put on one zero, their energies agreed within 0.13 meV per atom in nine of ten, but about one magnetic run in fifty ended in another state."}}, "run_times": {"relaxation_and_ground_state": ["The learned potential PET-MAD, first guess at the structure, which DFT may not use (10 atoms): 10 s on 4 vCPUs (AMD EPYC).", "r²SCAN+rVV10 single point, 4 runs (10 atoms): from 12 s (40 k-points, spin-polarised) to 16 s (144 k-points, light settings) on 4 vCPUs (AMD EPYC), summing to 57 s.", "r²SCAN+rVV10 single point, 9 runs: from 9 s (10 atoms, 144 k-points, spin-polarised, light settings) to 26 s (20 atoms, 72 k-points, spin-polarised, light settings) on 16 vCPUs (AMD EPYC), summing to 2.5 min.", "r²SCAN+rVV10 relaxation, 2 runs (10 atoms): 18 s (144 k-points, 6 steps) and 25 s (360 k-points, 5 steps) on 16 vCPUs (AMD EPYC).", "r²SCAN+rVV10 single point with band energies (10 atoms, 180 k-points, bands at 282 k-points): 16 s on 16 vCPUs (AMD EPYC).", "r²SCAN+rVV10 single point with density of states (10 atoms, 72 k-points, 576-point k-mesh for the density of states): 17 s on 16 vCPUs (AMD EPYC).", "r²SCAN+rVV10+SOC single point with density of states (10 atoms, 72 k-points, 576-point k-mesh for the density of states): 42 s on 16 vCPUs (AMD EPYC).", "Together these used 76 vCPU-minutes."]}}